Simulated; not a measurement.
{"formula": "InGa2I3", "space_group": "I4/mmm", "property": "relaxed structure and formation energy", "method": {"name": "r²SCAN+rVV10", "program": "our DFT code"}, "notes": ["A learned potential took the relaxation's first steps, and DFT finished it. No distortion of lower symmetry was looked for, except any that an order of spins or orbitals brings, so the crystal may be unstable against one.", "The values with spin–orbit coupling rest on a further run, with no atom moved. All the others leave it out. In our tests on six compounds, our DFT code and VASP differed by 0.01 eV per atom on average in the coupling's effect on the formation energy.", "The hull is built from a list of measured and predicted phases of these elements, in the same method. Most of those were relaxed by a learned potential and then loosely by DFT, which in a few left the potential's cell as it was.", "A label such as I1 counts that element's sites, in the structure's order.", "The formation energy is relative to fcc In, α-Ga and solid I₂.", "Our list of phases has no other structure of this formula, so none was compared.", "The gap of a halide in r²SCAN+rVV10 is typically 25 to 35% too narrow, by our tests."], "values": {"formation_energy_eV_per_atom": -0.325, "energy_above_hull_meV_per_atom": 127, "cohesive_energy_eV_per_atom": 2.5, "band_gap_eV": 1.1, "gap_is_direct": true, "least_direct_gap_eV": 1.1, "density_g_per_cm3": 4.8, "volume_Å3_per_atom": 36.62, "magnetic_order": "none", "formation_energy_with_spin_orbit_eV_per_atom": -0.311, "band_gap_with_spin_orbit_eV": 1.07, "least_direct_gap_with_spin_orbit_eV": 1.07, "dimensions_of_bonding": 3, "is_polar": false, "nearest_neighbours_Å": {"Ga–I": 3.17, "In–I": 3.32}, "neighbours": {"In": "6 I (4 at 3.32 and 2 at 3.43 Å) [InI₆ octahedron]", "Ga": "6 I (1 at 3.17, 4 at 3.32 and 1 at 3.35 Å) [GaI₆ octahedron]", "I1": "4 In at 3.32 Å and 2 Ga at 3.35 Å", "I2": "5 Ga (1 at 3.17 and 4 at 3.32 Å) and 1 In at 3.43 Å"}, "lowest_mixture_of_other_formulas": [{"formula": "InGaI3", "space_group": "P2_1/c", "share_of_atoms": 0.833, "formation_energy_eV_per_atom": -0.542, "structure_is_from": "OQMD"}, {"formula": "Ga", "share_of_atoms": 0.167}], "energy_above_that_mixture_meV_per_atom": 127}, "structure": {"cell": {"a": 4.7, "c": 19.891}, "sites": [["In", "2a", 0, 0, 0], ["Ga", "4e", 0, 0, 0.3316], ["I", "2b", 0, 0, 0.5], ["I", "4e", 0, 0, 0.1724]], "relaxed_in": "r²SCAN+rVV10", "before_relaxation": {"source": "a calculated one from the Alexandria database", "space_group": "I4/mmm", "cell": {"a": 4.792, "c": 20.282}, "sites": [["In", "2a", 0, 0, 0], ["Ga", "4e", 0, 0, 0.3312], ["I", "2b", 0, 0, 0.5], ["I", "4e", 0, 0, 0.1725]]}}, "notes_on_the_results": {"notes": ["Through its 6 I, In shares edges with 4 In and 8 Ga, and corners with 4 In (In–I–In 180°) and 2 Ga. Through its 6 I, Ga shares edges with 4 In and 8 Ga, and corners with 1 In and 5 Ga (Ga–I–Ga 177 to 180°).", "No moments survive from a start with parallel spins.", "The band gap is direct, at the zone-boundary point k = (0.5, 0, 0.5). Here k is in the reciprocal axes of the conventional cell."], "on_the_method": {"known_error": "On compounds with a large volume per atom in our tests, it missed measured formation enthalpies by 0.06 eV per atom and volumes by 1.7% on average. Its competing phases and elements may have used any of our builds. Put on one zero, their energies agreed within 0.13 meV per atom in nine of ten, but about one magnetic run in fifty ended in another state."}}, "run_times": {"relaxation_and_ground_state": ["The learned potential PET-MAD, first guess at the structure, which DFT may not use (6 atoms): 15 s on 4 vCPUs (AMD EPYC).", "Our DFT code, r²SCAN+rVV10 single point, 2 runs (6 atoms): 4 s (25 k-points) and 8 s (75 k-points, spin-polarised) on 4 vCPUs (AMD EPYC).", "Our DFT code, r²SCAN+rVV10 relaxation (6 atoms, 75 k-points, 6 steps): 13 s on 4 vCPUs (AMD EPYC).", "Our DFT code, r²SCAN+rVV10 relaxation (6 atoms, 243 k-points, 4 steps): 7 s on 16 vCPUs (Intel Xeon).", "Our DFT code, r²SCAN+rVV10 single point with band energies, 2 runs (6 atoms, 75 k-points): 7 s (bands at 50 k-points) and 12 s (bands at 18 k-points) on 4 vCPUs.", "Our DFT code, r²SCAN+rVV10+SOC single point with band energies (6 atoms, 25 k-points, bands at 7 k-points): 7 s on 4 vCPUs (AMD EPYC).", "Together these used 6.3 vCPU-minutes."]}}